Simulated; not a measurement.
{"formula": "OsBrCl4", "space_group": "P-1", "property": "relaxed structure and formation energy", "method": {"name": "r²SCAN+rVV10", "program": "dft", "known_error": "On crystals of molecules or chains in our tests, it missed measured formation enthalpies by 0.07 eV per atom and volumes by 3% on average. Its competing phases and elements may have used any of our builds. Put on one zero, their energies agreed within 0.13 meV per atom in nine of ten, but about one magnetic run in fifty ended in another state."}, "notes": ["A learned potential took the relaxation's first steps, and DFT finished it. No distortion of lower symmetry was looked for, except any that an order of spins or orbitals brings, so the crystal may be unstable against one.", "The values with spin–orbit coupling rest on a further run, with no atom moved and the spins started along c. All the others leave it out.", "The hull is built from a list of measured and predicted phases of these elements, in the same method. Most of those were relaxed by a learned potential and then loosely by DFT, which in a few left the potential's cell as it was.", "In our tests the cohesive energies of 22 transition metals missed by 0.4 eV per atom on average, and a compound carries its elements' errors in proportion.", "The cohesive energy is relative to free atoms, and not to free molecules.", "A label such as Cl1 counts that element's sites, in the structure's order.", "The formation energy is relative to hcp Os, solid Br₂ and Cl₂ molecules.", "Our list of phases has no other structure of this formula, so none was compared.", "Its gap is called direct or indirect in the zone of the magnetic cell, which is twice as large as the crystal's primitive cell and folds its bands.", "Without a U, the gap in r²SCAN+rVV10 of a compound with moments on an open d shell can be several times too narrow.", "With spin–orbit coupling a gap in r²SCAN+rVV10 is usually too narrow, so it needn't be nearer the real one than the gap without.", "The magnetic orders were compared without spin–orbit coupling, which is strong on Os, and can change which is lowest.", "r²SCAN+rVV10 can choose the wrong magnetic order, or give one to a crystal that really has none."], "structure": {"cell": {"a": 6.03, "b": 6.684, "c": 8.996, "alpha": 108.97, "beta": 90.04, "gamma": 116.85}, "sites": [["Os", "2i", 0.0987, 0.2068, 0.2103], ["Br", "2i", 0.0858, 0.8108, 0.5588], ["Cl", "2i", 0.1169, 0.6185, 0.852], ["Cl", "2i", 0.2493, 0.1824, 0.9542], ["Cl", "2i", 0.3051, 0.0091, 0.2482], ["Cl", "2i", 0.4415, 0.5659, 0.3294]], "relaxed_in": "r²SCAN+rVV10", "before_relaxation": {"source": "a calculated one from the Open Quantum Materials Database", "space_group": "P-1", "cell": {"a": 6.327, "b": 6.872, "c": 9.326, "alpha": 109.35, "beta": 91.11, "gamma": 116.37}, "sites": [["Os", "2i", 0.0986, 0.2045, 0.2072], ["Br", "2i", 0.0774, 0.8175, 0.5701], ["Cl", "2i", 0.1109, 0.6244, 0.8512], ["Cl", "2i", 0.2338, 0.1765, 0.9579], ["Cl", "2i", 0.2991, 0.0132, 0.2454], ["Cl", "2i", 0.4283, 0.5568, 0.326]]}}, "values": {"formation_energy_eV_per_atom": -0.585, "energy_above_hull_meV_per_atom": 0, "cohesive_energy_eV_per_atom": 3.14, "band_gap_eV": 0.81, "gap_is_direct": true, "least_direct_gap_eV": 0.81, "density_g_per_cm3": 4.54, "volume_Å3_per_atom": 25.1, "magnetic_order": "antiferromagnetic", "kind_of_order_is_decided_in_this_method": true, "net_moment_μB_per_formula_unit": 0.0, "formation_energy_with_spin_orbit_eV_per_atom": -0.589, "band_gap_with_spin_orbit_eV": 0.67, "dimensions_of_bonding": 0, "is_polar": false, "nearest_neighbours_Å": {"Os–Cl": 2.24, "Os–Br": 2.37}, "neighbours": {"Os": "5 Cl at 2.24 to 2.46 Å and 1 Br at 2.37 Å [OsCl₅Br octahedron, angles 82 to 97°]", "Br": "1 Os at 2.37 Å", "Cl1": "1 Os at 2.27 Å", "Cl2": "2 Os at 2.43 and 2.46 Å (98° apart)", "Cl3": "1 Os at 2.28 Å", "Cl4": "1 Os at 2.24 Å"}, "shortest_distances_of_other_pairs_Å": {"Os–Os": 3.69}, "lowest_mixture_of_other_formulas": [{"formula": "OsCl5", "space_group": "P-1", "share_of_atoms": 0.5, "formation_energy_eV_per_atom": -0.674, "structure_is_from": "OQMD"}, {"formula": "OsBr2Cl3", "space_group": "P-1", "share_of_atoms": 0.5, "formation_energy_eV_per_atom": -0.492, "structure_is_from": "OQMD"}], "energy_above_that_mixture_meV_per_atom": -2}, "notes_on_the_results": {"notes": ["Through its 1 Br and 5 Cl, Os shares an edge with 1 Os.", "The strongest bonds, judged by their lengths, form separate Os₂Br₂Cl₈ groups, and the shortest contact between those is Br–Cl at 3.48 Å."]}, "run_times": {"relaxation_and_ground_state": ["The learned potential PET-MAD, first guess at the structure, which DFT may not use (12 atoms): 14 s on 4 vCPUs (AMD EPYC).", "r²SCAN+rVV10 single point, 23 runs (spin-polarised): from 5 s (12 atoms, 48 k-points, light settings) to 32 s (12 atoms, 144 k-points) on 16 vCPUs, summing to 5.8 min.", "r²SCAN+rVV10 single point (12 atoms, 48 k-points, light settings): 14 s on 4 vCPUs (Intel Xeon).", "r²SCAN+rVV10 relaxation, 6 runs (spin-polarised): from 25 s (12 atoms, 140 k-points, 2 steps) to 69 s (24 atoms, 36 k-points, 7 steps) on 16 vCPUs (Intel Xeon), summing to 4.2 min.", "r²SCAN+rVV10 single point with band energies, 3 runs (24 atoms, spin-polarised): from 28 s (24 k-points, bands at 14 k-points) to 1.7 min (72 k-points, bands at 151 k-points) on 16 vCPUs (Intel Xeon), summing to 2.8 min.", "r²SCAN+rVV10+SOC single point with band energies, 2 runs (24 atoms, 24 k-points): 62 s (bands at 14 k-points) and 88 s (with a search for the band edges over many further k-points) on 16 vCPUs (Intel Xeon).", "Together these used 4.1 vCPU-hours."]}}